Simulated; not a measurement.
{"formula": "Ca2AgSb2", "space_group": "C2/m", "property": "plasma frequency and Fermi velocity", "method": {"name": "r²SCAN+rVV10", "program": "The DFT code and BoltzTraP2 26.3.1", "known_error": "In our tests on 28 metals, its plasma frequencies missed the measured ones by 13% in the median and were mostly too high, most of all in the magnets Fe and FeSn, at 1.7 and 2.6 times the measured."}, "notes": ["BoltzTraP2 interpolated the bands from 4838 irreducible k-points. The sums over the Fermi surface are at 300 K, without spin–orbit coupling. The plasma frequency is Drude's, unscreened. All electrons are taken to have one mean free path λ, which isn't calculated. Correlations that make electrons heavier are left out."], "values": {"plasma_frequency_eV": 1.63, "rms_fermi_velocity_1e5_m_per_s": 5.89, "resistivity_times_mean_free_path_1e-16_ohm_m2": 122, "lowest_plasma_frequency_eV": 0.82, "highest_plasma_frequency_eV": 2.46, "resistivity_times_mean_free_path_along_best_axis_1e-16_ohm_m2": 58.1, "resistivity_times_mean_free_path_along_worst_axis_1e-16_ohm_m2": 367}, "structure": {"cell": {"a": 11.814, "b": 4.581, "c": 10.951, "beta": 114.44}, "sites": [["Ca", "4i", 0.0157, 0, 0.3472], ["Ca", "4i", 0.1725, 0, 0.1014], ["Ag", "4i", 0.3063, 0, 0.6621], ["Sb", "4i", 0.3376, 0, 0.4054], ["Sb", "4i", 0.4563, 0, 0.1164]], "relaxed_in": "r²SCAN+rVV10", "starting_structure": "a calculated one from the Alexandria database"}, "ground_state": {"method": "r²SCAN+rVV10", "program": "dft", "energy_above_hull_meV_per_atom": 100, "magnetic_order": "none"}, "notes_on_the_results": {"notes": ["The plasma frequency is 2.46 eV at 16° from c, 1.14 along b and 0.82 at 16° from the normal to the bc plane, with a root mean square of 1.63. On their own k-mesh, these sums have 0.079 states per eV and atom at the Fermi level.", "The resistivity times λ is 58.1 × 10⁻¹⁶ Ω m² at 17° from c, 215 along b and 367 at 17° from the normal to the bc plane, with a harmonic mean of 122."]}, "run_times": {"this_property": ["r²SCAN+rVV10 single point with band energies, 12 runs (10 atoms, 200 k-points): from 19 s (bands at 238 k-points) to 56 s (bands at 1,612 k-points) on 16 vCPUs (Intel Xeon), summing to 7.8 min.", "BoltzTraP2, band interpolation and Boltzmann transport, 4 runs (10 atoms, 5 bands): from 2 s (82 irreducible k-points) to 10 s (1,713 irreducible k-points) on 4 vCPUs (AMD EPYC), summing to 17 s.", "BoltzTraP2, band interpolation and Boltzmann transport (10 atoms, 5 bands, 4,838 irreducible k-points): 59 s on 32 vCPUs (Intel Xeon).", "Together these used 2.6 vCPU-hours."]}}